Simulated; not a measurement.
{"formula": "Co8RuSe8", "space_group": "Fm-3m", "property": "plasma frequency and Fermi velocity", "method": {"name": "r²SCAN", "program": "The DFT code and BoltzTraP2 26.3.1", "known_error": "In our tests on 28 metals, its plasma frequencies missed the measured ones by 13% in the median and were mostly too high, most of all in the magnets Fe and FeSn, at 1.7 and 2.6 times the measured."}, "notes": ["BoltzTraP2 interpolated the bands from 320 irreducible k-points. The sums over the Fermi surface are at 300 K, without spin–orbit coupling, averaged over magnetic domains. The plasma frequency is Drude's, unscreened. All electrons are taken to have one mean free path λ, which isn't calculated. Correlations that make electrons heavier are left out.", "These are the figures of the magnetic order that is given, and can change much with that order.", "The remaining notes are on the crystal's structure and ground state.", "r²SCAN can give a metal moments that are too large, or that the real one lacks, and can choose the wrong order.", "r²SCAN puts the magnetic metals Cr, Fe and Co too low in energy beside many of their compounds, so this crystal's energy above the hull may be too high."], "caution": "The crystal's structure or ground state is in some doubt; see the notes after the results.", "values": {"plasma_frequency_eV": 1.35, "rms_fermi_velocity_1e5_m_per_s": 1.67, "resistivity_times_mean_free_path_1e-16_ohm_m2": 49.8}, "structure": {"cell": {"a": 10.437}, "sites": [["Co", "32f", 0.3782, 0.3782, 0.3782], ["Ru", "4a", 0, 0, 0], ["Se", "8c", 0.25, 0.25, 0.25], ["Se", "24e", 0.2374, 0, 0]], "relaxed_in": "r²SCAN", "starting_structure": "a guess, made by putting other elements into another crystal's structure, and relaxing or resizing it with learned potentials"}, "ground_state": {"method": "r²SCAN", "program": "dft", "energy_above_hull_meV_per_atom": 80, "magnetic_order": "antiferromagnetic", "kind_of_order_is_decided_in_this_method": false}, "notes_on_the_results": {"notes": ["On their own k-mesh, these sums have 0.42 states per eV and atom at the Fermi level.", "The remaining notes are on the crystal's structure and ground state.", "The magnetic order is undecided, since the states that were compared may fill their orbitals differently."]}, "run_times": {"this_property": ["r²SCAN single point with band energies, 5 runs (17 atoms, 7×7×7 k-mesh, spin-polarised): from 56 s (bands at 64 k-points) to 2.4 min (bands at 320 k-points) on 16 vCPUs (Intel Xeon), summing to 8.1 min.", "BoltzTraP2, band interpolation and Boltzmann transport, 3 runs (17 atoms, 12 bands): from 7 s (125 irreducible k-points) to 9 s (64 irreducible k-points) on 4 vCPUs (Intel Xeon), summing to 23 s.", "Together these used 2.2 vCPU-hours."]}}